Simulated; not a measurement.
{"formula": "Co2MnAl", "space_group": "P4/mmm", "property": "relaxed structure and formation energy", "method": {"name": "r²SCAN", "program": "dft", "known_error": "On magnetic metals in our tests, it missed measured formation enthalpies by 0.08 eV per atom and volumes by 2% on average. Its competing phases and elements may have used one too. Put on one zero, their energies agreed within 0.13 meV per atom in nine of ten, but about one magnetic run in fifty ended in another state."}, "notes": ["A learned potential took the relaxation's first steps, and DFT finished it. No distortion of lower symmetry was looked for, except any that an order of spins or orbitals brings, so the crystal may be unstable against one.", "The hull is built from a list of measured and predicted phases of these elements, in the same method. Most of those were relaxed by a learned potential and then loosely by DFT, which in a few left the potential's cell as it was.", "In our tests the cohesive energies of 22 transition metals missed by 0.4 eV per atom on average, and a compound carries its elements' errors in proportion.", "The states at the Fermi level are averaged over about 0.1 eV.", "r²SCAN puts the magnetic metals Cr, Fe and Co too low in energy beside many of their compounds, so one that has been made can seem unstable, most of all where that element is among its competing phases. In our tests, the formation energies of CoSb, Co₂P, Zr₂Co, HfCo₂, FeGe, FeSi and Cr₃Si lay about 0.1 to 0.2 eV per atom above measured ones, but those of Pt's alloys with Cr or Fe (CrPt₃, FePt, FePt₃ and Fe₃Pt) lay about as far below.", "r²SCAN can give a metal moments that are too large, or that the real one lacks, and can choose the wrong order."], "values": {"formation_energy_eV_per_atom": -0.335, "energy_above_hull_meV_per_atom": 28, "cohesive_energy_eV_per_atom": 4.4, "band_gap_eV": 0.0, "states_at_fermi_level_per_eV_per_atom": 0.43, "unenhanced_sommerfeld_coefficient_mJ_per_K2_per_mol_of_atoms": 1.0, "density_g_per_cm3": 7.3, "volume_Å3_per_atom": 11.36, "magnetic_order": "ferromagnetic", "kind_of_order_is_decided_in_this_method": true, "net_moment_μB_per_formula_unit": 4.09, "dimensions_of_bonding": 3, "is_polar": false, "nearest_neighbours_Å": {"Co–Al": 2.45, "Co–Mn": 2.45}, "neighbours": {"Co": "4 Mn at 2.45 Å, 4 Al at 2.45 Å and 6 Co (4 at 2.82 and 2 at 2.85 Å)", "Mn": "8 Co at 2.45 Å, 4 Al at 2.82 Å and 2 Mn at 2.85 Å", "Al": "8 Co at 2.45 Å, 4 Mn at 2.82 Å and 2 Al at 2.85 Å"}, "lowest_mixture_of_other_formulas": [{"formula": "CoAl", "space_group": "Pm-3m", "share_of_atoms": 0.5, "formation_energy_eV_per_atom": -0.537, "structure_is_from": "the Materials Project"}, {"formula": "MnCo2", "space_group": "Cmmm", "share_of_atoms": 0.25, "formation_energy_eV_per_atom": -0.151, "structure_is_from": "our own calculations"}, {"formula": "Mn2Co", "space_group": "I4/mmm", "share_of_atoms": 0.25, "formation_energy_eV_per_atom": -0.227, "structure_is_from": "our own calculations"}], "energy_above_that_mixture_meV_per_atom": 28}, "measured": ["Measured on Co2MnAl (alloy, Pm-3m): formation enthalpy -110.4 kJ/mol (298 K, high-temperature direct synthesis calorimetry).", "Measured on Co2MnAl (B2/L21): saturation moment per atom 1 μB (spontaneous magnetisation at 4.2 or 5 K).", "Measured on Co2MnAl (Fm-3m): saturation moment per atom 1 μB.", "Measured on Co2MnAl (Fm-3m): saturation moment per atom 1.01 μB (bulk)."], "structure": {"cell": {"a": 3.991, "c": 2.851}, "sites": [["Co", "2e", 0, 0.5, 0.5], ["Mn", "1a", 0, 0, 0], ["Al", "1c", 0.5, 0.5, 0]], "relaxed_in": "r²SCAN", "before_relaxation": {"source": "a calculated one from the Open Quantum Materials Database", "space_group": "P4/mmm", "cell": {"a": 3.994, "c": 2.87}, "sites": [["Co", "2e", 0, 0.5, 0.5], ["Mn", "1a", 0, 0, 0], ["Al", "1c", 0.5, 0.5, 0]]}}, "notes_on_the_results": {"notes": ["The formation energy is relative to ferromagnetic fcc Co (lower in r²SCAN than its usual form), antiferromagnetic δ-Mn (lower in r²SCAN than its usual form) and fcc Al.", "Another structure of this formula, one from the Materials Project in space group Fm-3m, lies 20 meV per atom below the crystal. That structure has a formation energy of −0.356 eV per atom and 11.3 Å³ per atom, and is listed with 4 atoms in its primitive cell. On its own mesh of k-points, that structure's gap is zero in r²SCAN. The Materials Project or the COD lists a sample in that space group."]}, "run_times": {"relaxation_and_ground_state": ["The learned potential PET-OMat, first guess at the structure, which DFT may not use (4 atoms): 9 s on 4 vCPUs (AMD EPYC).", "r²SCAN single point, 10 runs: from 5 s (4 atoms, 900 k-points, light settings) to 21 s (8 atoms, 504 k-points, spin-polarised, light settings) on 4 vCPUs (AMD EPYC), summing to 1.9 min.", "r²SCAN single point, 5 runs (spin-polarised): from 8 s (8 atoms, 8×8×8 k-mesh, light settings) to 24 s (16 atoms, 486 k-points) on 16 vCPUs (AMD EPYC), summing to 71 s.", "r²SCAN relaxation (4 atoms, 784 k-points, spin-polarised, 5 steps): 16 s on 4 vCPUs (AMD EPYC).", "r²SCAN relaxation, 5 runs (spin-polarised): from 15 s (8 atoms, 420 k-points, 5 steps) to 30 s (16 atoms, 240 k-points, 7 steps) on 16 vCPUs (AMD EPYC), summing to 96 s.", "r²SCAN single point, 3 runs (spin-polarised, light settings): from 27 s to 71 s (both of those: 4 atoms, 900 k-points) on 4 vCPUs (AMD EPYC), summing to 2.7 min.", "r²SCAN single point with band energies (4 atoms, 4,608 k-points, bands at 405 k-points, spin-polarised): 11 s on 16 vCPUs (AMD EPYC).", "r²SCAN single point with band energies, 2 runs (4 atoms, 4,608 k-points, spin-polarised): 21 s (bands at 13 k-points) and 24 s (bands at 11 k-points) on 4 vCPUs (AMD EPYC).", "Together these used 70 vCPU-minutes."]}}